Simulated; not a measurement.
{"formula": "Ti6AlBi", "space_group": "Amm2", "property": "core-level shift in X-ray photoemission", "of": {"line": "Bi 4f", "reference": "bismuth, in space group 166"}, "method": {"name": "r²SCAN without spin–orbit coupling, with a core electron lifted to the Fermi level on one atom in a supercell of 64 atoms, and the valence electrons relaxed (ΔSCF). Our own script subtracts the reference crystal's result", "program": "VASP 6.6.1", "known_error": "Our only tests on magnets were ten lines of Fe, Co, Ni, NiO, Co₃Sn₂S₂, CuBi₂O₄ and VN (to which r²SCAN gives moments), of which divalent Cu's lay 1.5 eV below the measured one, and the others from 0.7 below to 0.4 above, while in ionic oxides without moments most lines were about 1 eV too high."}, "notes": ["A positive shift is a higher binding energy than the reference's. The initial-state part is from the level's depth in the ground state, and the screening part is positive where the hole is screened less well than in the reference. Satellites, vibrations and surfaces are left out.", "The level's depth is from the crystal's own cell, and the screening part from two runs of the supercell with the same settings, with the hole and without. There the hole's atom is a species of its own, and the others may have softer PAW files.", "The reference was calculated at its measured structure.", "The remaining notes are on the crystal's structure and ground state.", "r²SCAN can give a metal moments that are too large, or that the real one lacks, and can choose the wrong order."], "caution": "Some of these results are doubtful; see the notes after them.", "values": {"binding_energy_from_the_fermi_level_eV": 157.03, "binding_energy_shift_eV": 0.03, "initial_state_part_eV": 0.08, "screening_part_eV": -0.05, "counted_from": "the Fermi level", "reference_counted_from": "the Fermi level"}, "structure": {"cell": {"a": 4.723, "b": 6.218, "c": 9.686}, "sites": [["Ti", "2a", 0, 0, 0], ["Ti", "2b", 0.5, 0, 0.2595], ["Ti", "4d", 0, 0.2386, 0.719], ["Ti", "4e", 0.5, 0.2227, 0.5352], ["Al", "2a", 0, 0, 0.458], ["Bi", "2b", 0.5, 0, 0.8011]], "relaxed_in": "r²SCAN", "starting_structure": "a calculated one from the Alexandria database"}, "ground_state": {"method": "r²SCAN", "program": "our DFT code", "energy_above_hull_meV_per_atom": 33, "magnetic_order": "antiferromagnetic"}, "notes_on_the_results": {"notes": ["The spins were started in the crystal's antiferromagnetic order. The reference, bismuth, is calculated with no moments allowed, so any shift includes what the moments themselves do.", "In the supercell of the reference, bismuth, the hole raises the Fermi level by 0.3 eV, so these energies may all be too low by up to that much."]}, "run_times": {"this_property": ["VASP, r²SCAN ground state with its core levels, 2 runs: 60 s (2 atoms, 15×15×15 k-mesh) and 93 min (16 atoms, 320 k-points, spin-polarised) on 16 vCPUs (AMD EPYC).", "VASP, r²SCAN ΔSCF core-level binding energy from a ground state and a core-hole run, 2 runs (3×3×3 k-mesh): 3.5 min (32 atoms) and 38 min (64 atoms, spin-polarised) on 16 vCPUs (AMD EPYC).", "Together these used 36 vCPU-hours.", "Its runs, timed or not, include those on its reference."]}}